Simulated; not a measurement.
{"material": "amorphous Si₉₅Ti₅ oxide", "family": "silicate glasses and oxynitrides", "design": {"base": "Si", "second": "Ti", "second_percent": 5, "third": null, "third_percent": 0, "fourth": null, "fourth_percent": 0, "nitrogen": 0}, "nominal_atomic_percent": {"O": 66.67, "Si": 31.67, "Ti": 1.67}, "method": "One cell of this glass, which learned potentials quenched from the melt and DFT then relaxed. One cell's values scatter about the glass's. Springs kept the hot anions from pairing. So fast a quench leaves more disorder than a real glass has, and the composition may really crystallise or unmix. VASP then calculated the cells in r²SCAN+rVV10 at one k-point, without spin. A cell counts as relaxed if no force is over 0.15 eV/Å. A learned potential proposes how the ions follow a strain or a field, and directions in which it slides are pinned. That can leave one cell's modulus a fifth too high. The moduli are Voigt's averages, an upper bound. Neighbours are counted within 1.32 times the cation's usual distance to its three nearest anions, and their means are over the cations. The mean bond length averages each kind of bond's median. The formation energy is from the elements' crystals and molecules, whose runs had their own cutoff and k-meshes, with no correction. The electrons' responses are plain r²SCAN's. The spectrum is of independent electrons on a finer mesh, with the empty bands raised by HSE06's shift. Tauc's line is fitted where α is 30,000 to 100,000 per cm, and no gap is given where it ends well below the cells' lowest transitions. The index is at 633 nm, from ε∞ in a finite field, with that spectrum's dispersion.", "check_against_measurements": {"summary": "Against measurements on dense films and bulk glasses of oxides and oxynitrides, this method's mean error, and its root-mean-square error in a change, were: density 1% low and 5% (45 cases); Young's modulus 18% low and 21% (29 cases); index 1% high and 3% (34 cases); dielectric constant κ 3% low and 37% (76 cases); Tauc gap 13% low and 23% (31 cases, and 1 with no value). Over amorphous materials of all sorts, they were 1% high and 2% for 50 bond lengths, and 1% high and 13% for 53 coordination numbers. No formation energy or thermal conductivity was compared.", "properties": {"density": {"bar": "met", "least_change_taken_as_resolved": "12%"}, "Young's modulus": {"bar": "missed, with an error in a change of 21% (23% among films), against a bar of 11% and 64% for predicting no change", "least_change_taken_as_resolved": "26%"}, "refractive index": {"bar": "missed, with an error in a change of 4.1% among films, against a bar of 3.5% and 19% for predicting no change", "least_change_taken_as_resolved": "7%"}, "dielectric constant κ": {"bar": "missed, with an error in a change of 37% (45% among films), against a bar of 15% and 90% for predicting no change", "least_change_taken_as_resolved": "57%"}, "Tauc gap": {"bar": "missed, with an error in a change of 23%, against a bar of 9% and 39% for predicting no change", "least_change_taken_as_resolved": "26%"}, "mean bond length": {"bar": "missed, with an error in a change of 2.7% among films, against a bar of 2% and 22% for predicting no change", "least_change_taken_as_resolved": "4%"}, "mean coordination number": {"bar": "missed, with an error in a change of 13% (15% among films), against a bar of 10% and 69% for predicting no change", "least_change_taken_as_resolved": "17%"}}}, "atoms_in_the_cell": {"O": 66, "Si": 31, "Ti": 2}, "density_g_per_cm3": 2.275, "youngs_modulus_gpa": 68.188, "mean_coordination": 4.061, "mean_bond_length_angstrom": 1.634, "formation_energy_ev_per_atom": -2.982, "bulk_modulus_gpa": 31.692, "shear_modulus_gpa": 29.87, "failures": [], "structure_from_the_learned_potential": {"cubic_cell_side_angstrom": 11.43, "positions_angstrom": {"O": [[4.8, 7.521, 6.644], [6.416, 2.125, 3.49], [6.707, 10.003, 8.322], [8.79, 3.784, 11.124], [8.265, 0.747, 8.008], [10.652, 1.004, 1.33], [6.843, 7.536, 1.532], [6.958, 4.962, 9.585], [1.282, 0.7, 10.445], [10.803, 7.512, 8.763], [8.832, 5.753, 2.205], [10.323, 9.664, 1.617], [0.482, 5.514, 7.623], [6.728, 5.105, 0.746], [4.596, 1.62, 5.286], [2.803, 4.427, 8.202], [7.702, 9.892, 1.784], [5.468, 5.318, 5.187], [8.631, 5.92, 4.753], [6.701, 7.689, 4.882], [8.364, 1.463, 0.587], [11.139, 1.056, 4.803], [6.962, 5.583, 7.152], [8.451, 1.308, 4.874], [0.989, 2.662, 8.755], [1.941, 1.779, 3.804], [0.433, 9.362, 6.926], [3.097, 9.477, 7.294], [6.324, 2.831, 10.971], [0.806, 10.993, 2.976], [8.864, 6.486, 11.334], [8.915, 8.353, 3.66], [10.373, 1.92, 10.353], [9.095, 7.997, 6.256], [1.712, 4.18, 2.698], [5.988, 0.702, 1.061], [10.601, 3.49, 1.135], [3.532, 0.161, 0.344], [4.069, 7.171, 4.184], [7.294, 3.429, 5.662], [7.395, 7.493, 8.836], [9.252, 5.531, 8.317], [11.144, 5.219, 10.143], [4.405, 0.322, 2.972], [3.245, 1.914, 7.557], [1.573, 6.611, 3.433], [9.534, 9.906, 8.562], [9.652, 10.887, 6.218], [6.718, 0.468, 10.054], [2.689, 7.033, 8.177], [2.148, 2.161, 1.136], [10.883, 5.047, 3.748], [2.026, 8.441, 5.138], [4.829, 8.37, 9.073], [0.114, 5.942, 1.368], [8.708, 3.527, 3.512], [9.605, 10.921, 3.452], [10.985, 0.623, 8.233], [1.876, 11.042, 5.438], [5.681, 0.887, 7.586], [6.687, 9.059, 10.825], [3.197, 2.424, 10.138], [4.01, 2.902, 2.941], [5.112, 9.69, 1.409], [5.238, 3.472, 7.12], [2.403, 5.87, 5.867]], "Si": [[4.704, 1.956, 6.869], [10.781, 5.887, 8.733], [2.564, 1.362, 11.225], [2.518, 6.984, 4.661], [1.866, 9.607, 6.227], [6.54, 9.035, 0.996], [2.587, 2.893, 8.679], [6.894, 1.376, 11.37], [7.772, 6.291, 1.077], [8.314, 7.493, 4.942], [1.156, 0.488, 4.293], [9.02, 9.531, 2.604], [10.877, 11.117, 2.127], [6.416, 8.711, 9.263], [9.797, 2.263, 0.41], [4.854, 1.734, 3.69], [2.09, 5.691, 7.466], [9.704, 0.359, 4.899], [9.615, 11.331, 7.815], [2.423, 2.77, 2.605], [0.702, 5.427, 2.768], [0.185, 1.461, 9.479], [6.811, 0.181, 8.484], [7.682, 2.619, 4.346], [7.7, 5.926, 8.538], [9.29, 5.032, 3.577], [7.222, 4.159, 10.949], [5.295, 6.936, 5.218], [3.849, 8.112, 7.811], [6.235, 4.442, 6.306], [4.7, 11.27, 1.437]], "Ti": [[10.266, 5.16, 0.295], [10.297, 8.652, 7.506]]}}, "structure_relaxed_by_dft": {"cubic_cell_side_angstrom": 11.387, "positions_angstrom": {"O": [[4.78, 7.514, 6.629], [6.402, 2.078, 3.447], [6.676, 9.951, 8.27], [8.743, 3.744, 11.113], [8.223, 0.745, 7.956], [10.62, 0.993, 1.314], [6.817, 7.496, 1.536], [6.931, 4.916, 9.552], [1.265, 0.695, 10.388], [10.769, 7.472, 8.797], [8.806, 5.712, 2.196], [10.3, 9.613, 1.611], [0.473, 5.517, 7.559], [6.685, 5.065, 0.763], [4.568, 1.619, 5.247], [2.791, 4.432, 8.157], [7.665, 9.851, 1.812], [5.421, 5.316, 5.161], [8.619, 5.877, 4.745], [6.698, 7.666, 4.878], [8.325, 1.426, 0.602], [11.092, 1.072, 4.782], [6.932, 5.561, 7.12], [8.402, 1.282, 4.88], [0.966, 2.684, 8.725], [1.93, 1.824, 3.788], [0.441, 9.349, 6.946], [3.107, 9.491, 7.296], [6.274, 2.788, 10.949], [0.828, 10.965, 2.971], [8.819, 6.433, 11.275], [8.918, 8.309, 3.666], [10.308, 1.909, 10.301], [9.081, 7.951, 6.271], [1.757, 4.219, 2.644], [5.954, 0.647, 1.063], [10.563, 3.476, 1.147], [3.507, 0.141, 0.318], [4.066, 7.206, 4.15], [7.239, 3.416, 5.612], [7.37, 7.455, 8.816], [9.221, 5.493, 8.283], [11.122, 5.131, 10.089], [4.349, 0.3, 2.959], [3.195, 1.91, 7.505], [1.556, 6.646, 3.406], [9.502, 9.872, 8.561], [9.623, 10.816, 6.192], [6.69, 0.448, 10.009], [2.662, 7.034, 8.141], [2.131, 2.149, 1.119], [10.873, 5.019, 3.717], [2.021, 8.446, 5.144], [4.809, 8.333, 9.078], [0.112, 5.948, 1.336], [8.7, 3.483, 3.493], [9.584, 10.882, 3.437], [10.946, 0.63, 8.178], [1.875, 11.044, 5.441], [5.632, 0.877, 7.55], [6.689, 9.04, 10.796], [3.187, 2.417, 10.085], [4.019, 2.893, 2.885], [5.065, 9.612, 1.411], [5.202, 3.46, 7.093], [2.414, 5.873, 5.82]], "Si": [[4.662, 1.947, 6.829], [10.749, 5.848, 8.703], [2.548, 1.352, 11.165], [2.515, 7.007, 4.627], [1.868, 9.612, 6.235], [6.512, 8.996, 1.007], [2.566, 2.899, 8.635], [6.858, 1.334, 11.338], [7.738, 6.25, 1.08], [8.309, 7.453, 4.949], [1.163, 0.523, 4.282], [9.0, 9.485, 2.606], [10.858, 11.07, 2.114], [6.398, 8.677, 9.241], [9.747, 2.25, 0.409], [4.833, 1.714, 3.651], [2.084, 5.694, 7.414], [9.67, 0.354, 4.887], [9.576, 11.282, 7.783], [2.426, 2.788, 2.57], [0.721, 5.441, 2.735], [0.171, 1.465, 9.429], [6.772, 0.174, 8.436], [7.652, 2.587, 4.317], [7.669, 5.89, 8.509], [9.277, 4.991, 3.565], [7.171, 4.117, 10.922], [5.275, 6.939, 5.198], [3.835, 8.109, 7.802], [6.191, 4.431, 6.271], [4.65, 11.19, 1.429]], "Ti": [[10.234, 5.13, 0.284], [10.278, 8.61, 7.529]]}}, "run_times": ["melt and quench on the learned potential PET-MAD-S 1.6 (with VASP's single points, to correct its pressure), 6 runs (99 atoms): 4,328 to 8,093 s each on 4 vCPUs (AMD EPYC).", "r²SCAN+rVV10 relaxation in VASP, 6 runs (99 atoms): 255 to 538 s each on 16 vCPUs (AMD EPYC, Intel Xeon).", "r²SCAN response to a field in VASP, 4 runs (99 atoms): 989 to 1,604 s each on 16 vCPUs (AMD EPYC).", "r²SCAN+rVV10 force constants in VASP, 4 runs (99 atoms): 414 to 915 s each on 16 vCPUs (AMD EPYC, Intel Xeon).", "r²SCAN+rVV10 elastic constants in VASP, 6 runs (99 atoms): 635 to 1,643 s each on 16 vCPUs (AMD EPYC, Intel Xeon).", "HSE06 levels in VASP, 4 runs (99 atoms): 116 to 182 s each on 16 vCPUs (AMD EPYC, Intel Xeon).", "r²SCAN optical spectrum in VASP, 4 runs (99 atoms): 381 to 632 s each on 16 vCPUs (AMD EPYC, Intel Xeon).", "r²SCAN response to a field in VASP (again, by damped steps, as the Born charges had missed their sum rule), 3 runs (99 atoms): 912 to 2,859 s each on 16 vCPUs (AMD EPYC, Intel Xeon)."]}